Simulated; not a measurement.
{"formula": "Ti2V4Ge3C3", "space_group": "C2/c", "property": "electric field gradients and quadrupole couplings", "method": {"name": "r²SCAN", "program": "dft", "known_error": "In our tests on 74 crystals, 83 quadrupole couplings of various elements lay typically 10% from the measured ones, and within 25% four times in five, though small ones can be far off."}, "notes": ["The gradients are for atoms at rest. Vzz is the tensor's principal value of largest size. A coupling is the size of eQVzz/h, for the isotope's tabulated quadrupole moment Q (Stone, IAEA, INDC(NDS)-0833, 2021). A site's number counts its element's sites in the structure's order."], "caution": "Some of these results are doubtful; see the notes after them.", "structure": {"cell": {"a": 9.045, "b": 5.23, "c": 12.749, "beta": 103.77}, "sites": [["Ti", "8f", 0.0503, 0.0823, 0.9043], ["V", "8f", 0.1121, 0.4145, 0.0853], ["V", "8f", 0.2224, 0.4176, 0.4146], ["Ge", "4e", 0, 0.5573, 0.25], ["Ge", "8f", 0.1797, 0.0958, 0.2504], ["C", "4c", 0.25, 0.25, 0], ["C", "8f", 0.084, 0.2522, 0.5]], "relaxed_in": "r²SCAN", "starting_structure": "a calculated one from the Open Quantum Materials Database"}, "values": {"sites": {"Ti": {"Vzz_1e21_V_per_m2": -0.44, "asymmetry": 0.43, "isotope": "49Ti", "quadrupole_coupling_size_MHz": 2.62, "highest_NQR_line_MHz": 0.551}, "V1": {"Vzz_1e21_V_per_m2": 0.99, "asymmetry": 0.94, "Vzz_axis": "at 51° to its shortest bond (to C)", "isotope": "51V", "quadrupole_coupling_size_MHz": 1.24, "highest_NQR_line_MHz": 0.24}, "V2": {"Vzz_1e21_V_per_m2": -1.04, "asymmetry": 0.83, "Vzz_axis": "at 26° to its shortest bond (to C)", "isotope": "51V", "quadrupole_coupling_size_MHz": 1.31, "highest_NQR_line_MHz": 0.26}, "Ge1": {"Vzz_1e21_V_per_m2": -18.8, "asymmetry": 0.01, "isotope": "73Ge", "quadrupole_coupling_size_MHz": 89.0, "highest_NQR_line_MHz": 14.8}, "Ge2": {"Vzz_1e21_V_per_m2": -18.4, "asymmetry": 0.01, "isotope": "73Ge", "quadrupole_coupling_size_MHz": 87.4, "highest_NQR_line_MHz": 14.6}, "C1": {"Vzz_1e21_V_per_m2": 0.27, "asymmetry": 0.44}, "C2": {"Vzz_1e21_V_per_m2": 0.19, "asymmetry": 0.83}}}, "ground_state": {"method": "r²SCAN", "program": "dft", "energy_above_hull_meV_per_atom": 3, "magnetic_order": "none"}, "notes_on_the_results": {"notes": ["By Löwdin's projections, V1's d orbitals hold 3.91 electrons, and dxy + dx²−y² − (dxz + dyz)/2 − dz² is 0.00, with z along the axis of Vzz; V2's d orbitals hold 3.91 electrons, and dxy + dx²−y² − (dxz + dyz)/2 − dz² is −0.04, with z along the axis of Vzz. These counts move charge from anions to cations, so they compare only between sites with like neighbours, and to about 0.03 electron. A positive imbalance makes Vzz more positive, but uneven p orbitals, which aren't counted, often outweigh it.", "At Ti, Ge1, Ge2, C1 and C2, a coarser mesh of k-points may change the gradient by up to a quarter, or by 0.04 × 10²¹ V/m² where it is small.", "Where the asymmetry is near 1, Vzz's sign and axis say little."]}, "run_times": {"this_property": ["r²SCAN single point with electric field gradients, 2 runs (24 atoms): 22 s (300 k-points) and 70 s (720 k-points) on 16 vCPUs.", "r²SCAN single point (24 atoms, 300 k-points): 28 s on 16 vCPUs (AMD EPYC).", "Together these used 32 vCPU-minutes."]}}